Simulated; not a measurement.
{"formula": "Li3TiF6", "space_group": "C2/c", "property": "surface energy and band edges", "of": {"face": "(0 0 1)", "terminations": ["Li, with F (out of LiF3) at 0.18 Å, 2 F at 0.67 Å, F at 1.04 Å and 2 F at 1.37 Å beneath it as cut", "F, with LiF2 (out of LiF3) at 1.04 Å, Li at 1.56 Å, Ti at 1.72 Å, Li at 1.88 Å, Li at 2.17 Å, LiF3 at 2.39 Å, 2 F at 2.85 Å, F at 3.21 Å and 3 F at 3.51 Å beneath it as cut"]}, "method": {"name": "r²SCAN+U (U = 1.4 eV on Ti) on a slab", "program": "dft"}, "notes": ["The cut isn't flat, but goes round some atoms.", "The cut breaks 25.5 Li–F (1.84 to 2.29 Å) bonds per nm², for the two new faces together.", "The slab's two sides differ, so its energy and stress are their means, and any pair of numbers is in the order of the terminations.", "With a U, the d or f electrons at a face may have several states, and no other was sought.", "The slab is bare and stoichiometric. A learned potential (PET-OMat) chose its cut.", "The remaining notes are on the crystal's structure and ground state.", "In our tests on five chlorides and bromides, the gap in r²SCAN with a U was up to 1.5 eV too narrow. We have tested no fluoride, whose gap may be several eV too narrow.", "r²SCAN+U can choose the wrong magnetic order, or give one to a crystal that really has none.", "A U can give moments to a compound with one d electron that really has none, as it does the metal SrVO₃, and VO₂, whose ions really pair."], "caution": "Some of these results are doubtful; see the notes after them.", "values": {"mean_surface_energy_J_per_m2": null, "ionisation_energy_eV": null, "electron_affinity_eV": null}, "structure": {"cell": {"a": 14.284, "b": 8.779, "c": 10.047, "beta": 97.86}, "sites": [["Li", "4e", 0, 0.1929, 0.25], ["Li", "8f", 0.0154, 0.3477, 0.5159], ["Li", "8f", 0.1414, 0.1555, 0.7815], ["Li", "8f", 0.1701, 0.3031, 0.0454], ["Li", "8f", 0.203, 0.1432, 0.428], ["Ti", "4a", 0, 0, 0], ["Ti", "8f", 0.1596, 0.4978, 0.2882], ["F", "8f", 0.0748, 0.1694, 0.4289], ["F", "8f", 0.075, 0.0005, 0.1729], ["F", "8f", 0.0772, 0.1713, 0.9385], ["F", "8f", 0.0801, 0.4897, 0.9366], ["F", "8f", 0.0857, 0.3346, 0.181], ["F", "8f", 0.0959, 0.3403, 0.6846], ["F", "8f", 0.2316, 0.3299, 0.8839], ["F", "8f", 0.2393, 0.3446, 0.3901], ["F", "8f", 0.2497, 0.0249, 0.8501]], "relaxed_in": "r²SCAN+U (U = 1.4 eV on Ti)", "starting_structure": "a calculated one from the Materials Project", "slab": {"atoms": 180, "thickness_A": 29.9, "surface_cell": {"a": 8.38, "b": 8.38, "gamma": 63.2}}}, "ground_state": {"method": "r²SCAN+U", "program": "dft", "energy_above_hull_meV_per_atom": 2, "magnetic_order": "ferromagnetic", "kind_of_order_is_decided_in_this_method": false}, "notes_on_the_results": {"notes": ["As cut, the slab has an electric field inside, from a polar cut or from charge that passes between its sides, and it wasn't relaxed. Another termination of this face needn't have one. Such a field tilts a slab's levels, and makes its energy depend on its thickness. So its figures are unreliable, and none is given as a value.", "The remaining notes are on the crystal's structure and ground state.", "The magnetic order is undecided, since the lowest states are too close to rank with confidence."], "on_the_method": {"known_error": "None applies, since it gives no value."}}, "run_times": {"this_property": ["The learned potential PET-OMat, first guess at the structure, which DFT may not use (60 atoms): 10 s on 4 vCPUs (AMD EPYC).", "The learned potential PET-OMat, screening and relaxations of candidate slabs, 8 runs: from 6 s (at most 96 atoms) to 12 min (at most 200 atoms, 13 faces) on 16 vCPUs, summing to 23 min.", "r²SCAN+U relaxation in a fixed cell, 8 runs (spin-polarised): from 97 s (60 atoms, 24 k-points, 6 steps) to 14 min (180 atoms, 4 k-points, cell with vacuum, 8 steps) on 16 vCPUs (Intel Xeon), summing to 62 min.", "r²SCAN+U relaxation in a fixed cell, 2 runs (300 atoms, 4 k-points, spin-polarised, cell with vacuum): 14 min (6 steps) and 15 min (7 steps) on 32 vCPUs (Intel Xeon).", "r²SCAN+U single point, 19 runs (spin-polarised): from 19 s (60 atoms, 3×3×3 k-mesh) to 26 min (180 atoms, 6 k-points, cell with vacuum) on 16 vCPUs, summing to 1.7 h.", "r²SCAN+U single point, 2 runs (180 atoms, spin-polarised, cell with vacuum): 44 min (49 k-points) and 49 min (42 k-points) on 32 vCPUs (Intel Xeon).", "r²SCAN+U single point with band energies, 4 runs (spin-polarised): from 16 s (60 atoms, 16 k-points, bands at 1 k-point) to 38 min (300 atoms, 4 k-points, bands at 14 k-points, cell with vacuum) on 16 vCPUs, summing to 63 min.", "HSE06 single point (60 atoms, 16 k-points, spin-polarised): 74 s on 32 vCPUs (Intel Xeon).", "HSE06 single point, with its SCF unconverged, 3 runs (spin-polarised, cell with vacuum): from 28 min (120 atoms, 4 k-points) to 67 min (180 atoms, 2 k-points) on 32 vCPUs (Intel Xeon), summing to 2.6 h.", "HSE06 single point, 2 runs (180 atoms, 2 k-points, spin-polarised, cell with vacuum): 6.4 to 7.4 h each on 32 vCPUs (Intel Xeon).", "HSE06 single point, unfinished (120 atoms, 4 k-points, spin-polarised, cell with vacuum): 20 h on 32 vCPUs (Intel Xeon).", "Together these used 1299 vCPU-hours.", "These runs were for 5 cuts of its faces together."]}}